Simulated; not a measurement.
{"formula": "BN", "crystal": "cubic BN", "space_group": "F-43m", "property": "how much a point defect lowers the lattice thermal conductivity", "of": {"defect": "Ru on B's site", "site": "4a (0, 0, 0)", "charge": 1, "unpaired_electrons": 0, "guest's_distance_from_that_site_in_r²SCAN_Å": 0.0, "masses_amu": {"Ru": 101.1, "B": 10.8}, "1e20_per_cm3_as_percent_of_the_atoms": 0.059}, "series": ["Defects on B's site in cubic BN, at a charge of +1, as scatterers of heat", "Ru on B's site in cubic BN, at each charge, as a scatterer of heat", "Ru on B's site in different crystals, at a charge of +1, as a scatterer of heat"], "method": {"programs": "VASP 6.6.1 for the forces, phono3py 4.13 for three-phonon scattering and the Boltzmann equation, FourPhonon 1.3 for four-phonon scattering, and our own scripts for the sum over the three lowest branches, isotope scattering (by Tamura's formula), relaxations, force constants and T-matrix", "steps": ["The defect's spin and starting structure were taken from a separate search of ours in VASP, among several structures. By that search's energies in r²SCAN, set against HSE06's band edges, this is its stable charge for Fermi levels from 0.09 to 3.53 eV above the valence-band top, in a gap of 5.79 eV.", "It was relaxed in r²SCAN in supercells of 64 and 216 sites, and from r²SCAN's structure in HSE06 and in PBEsol in 64, each at that method's own lattice constants, in a uniform background charge. Since one k-point can distort a defect in the small supercell, r²SCAN relaxed it there with 4 symmetric ones, and the force that one alone then leaves was taken out of the other two methods' relaxations. Its distances and stretching constants are given for the large supercell in r²SCAN, and for the small one in the other two.", "In each of those, force constants were calculated for the guest and its first neighbours, and for any far-moved or spin-bearing atoms and their neighbours, by moves of ±0.02 Å, with symmetry used for equivalent atoms. In r²SCAN's small supercell that was done for the nearest 17 atoms, out to about the second neighbours, and every method takes the outer ones' part from there. HSE06 and PBEsol take the change from the small supercell to the large one from r²SCAN. Further out, to about 7 Å, the change in the force constants comes from the defect's strain and the pure crystal's third-order constants.", "Each phonon's rate of scattering is the T-matrix's, which holds to all orders for one defect in an endless crystal (after Mingo and others, 2010). It's averaged over the defect's orientations, multiplied by the concentration, and added to the phonon's other rates. A rate that is given for a frequency is a weighted mean over the phonons within about 12% of it, each scaled to it as the fourth power (or within about 20% and as the square, for the pure crystal's). So near a sharp resonance it can be far from the rate at that very frequency. Mass and bonds interfere, so their separate parts don't add up to the whole. A resonance here is a frequency at which one scattering channel's phase shift rises through an odd multiple of π/2, where that channel scatters as strongly as it can. It may be sharp or very broad, and is counted only if the shift goes on by at least 0.1π before it falls back. The shifts are found with the crystal's spectrum smoothed over about 0.2% of its highest frequency, so a resonance that needs a sharper feature of that spectrum, such as a flat band's edge, isn't counted. In 200 tests on coarser grids of frequencies and wavevectors, 96% gave the same result within 3%. In the others the lowest resonance moved by up to 60%, or was found on only one grid.", "The pure crystal was relaxed in each method, at 0 K and with no thermal expansion. HSE06's was relaxed in r²SCAN with the hybrid's change in the forces and stress added, as found in a supercell of 64 atoms.", "Its harmonic force constants come from moving each atom by ±0.02 Å, in r²SCAN in a supercell of 216 atoms. HSE06's and PBEsol's are those, plus the method's own difference from r²SCAN in 64 atoms. Each supercell has one k-point, away from Γ, and a cutoff of 420 eV. The dipoles' long-range part has VASP's Born charges in PBEsol, and the electronic permittivity in r²SCAN from our DFT code. It's multiplied by 0.97 in HSE06 and 0.83 in PBEsol, as fitted to their distant force constants.", "Its third- and fourth-order constants were fitted to the forces in small, randomly shaken supercells, in r²SCAN and in PBEsol. HSE06 has no fit of its own. It takes r²SCAN's, with the third order multiplied by 1.06, the ratio of the two methods' cubic forces in one shaken supercell.", "The conductivity is the lattice's alone, with three-phonon, four-phonon and natural isotope scattering, and is a mean over directions unless one is named. Relaxation times were summed over a mesh of 29,791 wavevectors, except in the three lowest branches, which our own script summed over 6,000 distinct ones that crowd towards Γ. There the three- and four-phonon rates are interpolated, with the three-phonon ones near Γ calculated on meshes two and four times as fine. For longer waves than were calculated, both are taken to fall as the square of the frequency. What the full solution of the Boltzmann equation adds to the relaxation times' result was taken from a mesh of 9,261 wavevectors, and the tunnelling between branches was added."], "known_error": "This method missed our pass mark against measurements at 300 K. For 11 impurities that give few free carriers, r²SCAN's added thermal resistivity is typically off by a factor of 1.6, either way, where the mark was 1.5. The worst three are off by 2.5 to 3, and the conductivity itself typically by 22%. Of 21 pairs of their samples that differ clearly, 15 are in the right order. A twelfth impurity gave no result. It's much worse for dopants that give free carriers. For five in Si, 3C-SiC and GaN, the measured added resistivity is typically four times r²SCAN's, and can be far more, probably because the carriers' own scattering is left out. So these values aren't those of a crystal with that many free carriers. The change in the force constants is cut off beyond the nearest atoms, in every method alike. Against r²SCAN's own forces for a frozen sound wave, on ten dopants, that put the bonds' part of the scattering off by about 10% in the middle of the acoustic band, and by a typical factor of 1.5 (2.7 at worst) at the lowest frequencies tested, either way. Against published calculations of 12 defects, r²SCAN's added resistivity is within 40% for nine. For three shallow dopants it's about two to four times smaller than theirs, which we haven't explained."}, "results": {"r²SCAN": {"mean_conductivity_at_300_K_without_free_carriers_W_per_m_K": {"pure": 788, "1e17 per cm³": 784, "1e18 per cm³": 757, "1e19 per cm³": 640, "1e20 per cm³": 331, "1e21 per cm³": 86.7}, "defects_per_cm3_that_lower_it_by": {"a tenth": 3.7e+18, "half": 6.6e+19}, "with_1e20_defects_per_cm3": {"fall_at_300_K_percent": 58, "added_thermal_resistivity_at_300_K_m_K_per_kW": 1.8, "conductivity_at_300_K_with_part_of_the_scattering_W_per_m_K": {"the change of mass alone": 324, "the change of the bonds alone": 410}, "other_conductivities_W_per_m_K": {"at 200 K": {"pure": 1530, "with_defects": 400}, "at 400 K": {"pure": 588, "with_defects": 306}, "at 600 K": {"pure": 414, "with_defects": 262}, "with boundaries that limit free paths to 20 nm, at 300 K": {"pure": 67.5, "with_defects": 57.5}, "with boundaries that limit free paths to 100 nm, at 300 K": {"pure": 216, "with_defects": 144}, "with boundaries that limit free paths to 1000 nm, at 300 K": {"pure": 535, "with_defects": 248}}, "below_which_half_of_the_heat_is_carried_by_relaxation_times_at_300_K": {"frequency_THz": {"pure": 11}, "free_path_nm": {"pure": 270}}, "mean_scattering_rates_of_phonons_at_300_K_per_ns": {"3 THz": {"by_the_defects": 3.2, "by_their_mass_alone": 1.7, "by_their_bonds_alone": 0.15, "in_the_pure_crystal": 5.4}, "4 THz": {"by_the_defects": 32, "by_their_mass_alone": 7.8, "by_their_bonds_alone": 0.54, "in_the_pure_crystal": 9.0}, "6 THz": {"by_the_defects": 250, "by_their_mass_alone": 210, "by_their_bonds_alone": 3.7, "in_the_pure_crystal": 19}, "8 THz": {"by_the_defects": 55, "by_their_mass_alone": 450, "by_their_bonds_alone": 21, "in_the_pure_crystal": 27}, "12 THz": {"by_the_defects": 54, "by_their_mass_alone": 74, "by_their_bonds_alone": 240, "in_the_pure_crystal": 39}, "16 THz": {"by_the_defects": 94, "by_their_mass_alone": 59, "by_their_bonds_alone": 110, "in_the_pure_crystal": 69}}}, "lowest_resonance": {"frequency_THz": 5.2}, "the_guest's_neighbours": [{"to": "4 N", "distance_Å": 1.84, "stretching_constant_eV_per_Å2": 25.0}], "B's_neighbours_in_the_pure_crystal": [{"to": "4 N", "distance_Å": 1.56, "stretching_constant_eV_per_Å2": 9.3}], "principal_stiffnesses_against_moving_that_atom_alone_eV_per_Å2": {"Ru": [37.9, 37.9, 37.9], "B in the pure crystal": [33.1, 33.1, 33.1]}}, "HSE06": {"mean_conductivity_at_300_K_without_free_carriers_W_per_m_K": {"pure": 879, "1e17 per cm³": 873, "1e18 per cm³": 841, "1e19 per cm³": 705, "1e20 per cm³": 357, "1e21 per cm³": 94.2}, "defects_per_cm3_that_lower_it_by": {"a tenth": 3.4e+18, "half": 6.2e+19}, "with_1e20_defects_per_cm3": {"fall_at_300_K_percent": 59, "added_thermal_resistivity_at_300_K_m_K_per_kW": 1.7, "conductivity_at_300_K_with_part_of_the_scattering_W_per_m_K": {"the change of mass alone": 345, "the change of the bonds alone": 450}, "other_conductivities_W_per_m_K": {"at 200 K": {"pure": 1720, "with_defects": 433}, "at 400 K": {"pure": 651, "with_defects": 332}, "at 600 K": {"pure": 460, "with_defects": 286}, "with boundaries that limit free paths to 20 nm, at 300 K": {"pure": 69.4, "with_defects": 59.2}, "with boundaries that limit free paths to 100 nm, at 300 K": {"pure": 226, "with_defects": 150}, "with boundaries that limit free paths to 1000 nm, at 300 K": {"pure": 579, "with_defects": 262}}, "below_which_half_of_the_heat_is_carried_by_relaxation_times_at_300_K": {"frequency_THz": {"pure": 11}, "free_path_nm": {"pure": 310}}, "mean_scattering_rates_of_phonons_at_300_K_per_ns": {"3 THz": {"by_the_defects": 3.1, "by_their_mass_alone": 1.6, "by_their_bonds_alone": 0.15, "in_the_pure_crystal": 4.7}, "4 THz": {"by_the_defects": 31, "by_their_mass_alone": 7.2, "by_their_bonds_alone": 0.52, "in_the_pure_crystal": 8.4}, "6 THz": {"by_the_defects": 250, "by_their_mass_alone": 170, "by_their_bonds_alone": 3.7, "in_the_pure_crystal": 16}, "8 THz": {"by_the_defects": 55, "by_their_mass_alone": 510, "by_their_bonds_alone": 21, "in_the_pure_crystal": 23}, "12 THz": {"by_the_defects": 54, "by_their_mass_alone": 79, "by_their_bonds_alone": 240, "in_the_pure_crystal": 35}, "16 THz": {"by_the_defects": 93, "by_their_mass_alone": 60, "by_their_bonds_alone": 110, "in_the_pure_crystal": 65}}}, "lowest_resonance": {"frequency_THz": 5.1}, "the_guest's_neighbours": [{"to": "4 N", "distance_Å": 1.83, "stretching_constant_eV_per_Å2": 27.3}], "B's_neighbours_in_the_pure_crystal": [{"to": "4 N", "distance_Å": 1.56, "stretching_constant_eV_per_Å2": 10.5}], "principal_stiffnesses_against_moving_that_atom_alone_eV_per_Å2": {"Ru": [39.6, 39.6, 39.6], "B in the pure crystal": [34.8, 34.8, 34.8]}}, "PBEsol": {"mean_conductivity_at_300_K_without_free_carriers_W_per_m_K": {"pure": 844, "1e17 per cm³": 839, "1e18 per cm³": 809, "1e19 per cm³": 684, "1e20 per cm³": 350, "1e21 per cm³": 92.1}, "defects_per_cm3_that_lower_it_by": {"a tenth": 3.7e+18, "half": 6.5e+19}, "with_1e20_defects_per_cm3": {"fall_at_300_K_percent": 58, "added_thermal_resistivity_at_300_K_m_K_per_kW": 1.7, "conductivity_at_300_K_with_part_of_the_scattering_W_per_m_K": {"the change of mass alone": 335, "the change of the bonds alone": 428}, "other_conductivities_W_per_m_K": {"at 200 K": {"pure": 1640, "with_defects": 425}, "at 400 K": {"pure": 626, "with_defects": 322}, "at 600 K": {"pure": 436, "with_defects": 273}, "with boundaries that limit free paths to 20 nm, at 300 K": {"pure": 69.5, "with_defects": 59.2}, "with boundaries that limit free paths to 100 nm, at 300 K": {"pure": 225, "with_defects": 150}, "with boundaries that limit free paths to 1000 nm, at 300 K": {"pure": 566, "with_defects": 260}}, "below_which_half_of_the_heat_is_carried_by_relaxation_times_at_300_K": {"frequency_THz": {"pure": 11}, "free_path_nm": {"pure": 290}}, "mean_scattering_rates_of_phonons_at_300_K_per_ns": {"3 THz": {"by_the_defects": 3.9, "by_their_mass_alone": 1.8, "by_their_bonds_alone": 0.17, "in_the_pure_crystal": 5.2}, "4 THz": {"by_the_defects": 58, "by_their_mass_alone": 8.3, "by_their_bonds_alone": 0.6, "in_the_pure_crystal": 9.2}, "6 THz": {"by_the_defects": 120, "by_their_mass_alone": 240, "by_their_bonds_alone": 4.5, "in_the_pure_crystal": 17}, "8 THz": {"by_the_defects": 45, "by_their_mass_alone": 400, "by_their_bonds_alone": 30, "in_the_pure_crystal": 23}, "12 THz": {"by_the_defects": 54, "by_their_mass_alone": 72, "by_their_bonds_alone": 190, "in_the_pure_crystal": 37}, "16 THz": {"by_the_defects": 97, "by_their_mass_alone": 62, "by_their_bonds_alone": 110, "in_the_pure_crystal": 69}}}, "lowest_resonance": {"frequency_THz": 4.9}, "the_guest's_neighbours": [{"to": "4 N", "distance_Å": 1.83, "stretching_constant_eV_per_Å2": 25.5}], "B's_neighbours_in_the_pure_crystal": [{"to": "4 N", "distance_Å": 1.56, "stretching_constant_eV_per_Å2": 10.0}], "principal_stiffnesses_against_moving_that_atom_alone_eV_per_Å2": {"Ru": [36.2, 36.2, 36.2], "B in the pure crystal": [33.0, 33.0, 33.0]}}}, "agreement": "At 300 K, 1e20 of these defects per cm³ lower the mean conductivity by 58% in r²SCAN, 59% in HSE06 and 58% in PBEsol. So the methods agree closely on the added resistivity, whose largest value is 1.06 times the smallest. Beside that of the B that it replaces, the guest's mean stiffness is 15% higher in r²SCAN, 14% higher in HSE06 and 10% higher in PBEsol. In every method the change of mass alone scatters more than that of the bonds. The lowest resonance is at 5.2 THz in r²SCAN, 5.1 THz in HSE06 and 4.9 THz in PBEsol.", "structure": {"host": {"cell_in_Å": {"r²SCAN": {"a": 3.613}, "HSE06": {"a": 3.597}, "PBEsol": {"a": 3.607}}, "sites_in_r²SCAN": [["B", "4a", 0.0, 0.0, 0.0], ["N", "4c", 0.25, 0.25, 0.25]], "starting_structure": "a measured one from the Crystallography Open Database"}, "the_guest's_place_in_r²SCAN_as_fractions_of_the_cell": [0.0, 0.0, 0.0], "nearby_atoms_in_r²SCAN_in_Å_from_the_guest_with_x_along_a_and_y_in_the_plane_of_a_and_b": [["Ru", 0.0, 0.0, 0.0], ["N", 1.06, 1.06, 1.07], ["N", -1.06, -1.06, 1.06], ["N", -1.07, 1.06, -1.06], ["N", 1.06, -1.07, -1.06], ["B", 1.86, 1.86, 0.02], ["B", -1.87, -1.87, 0.02], ["B", -1.87, 0.01, -1.86], ["B", -0.02, 1.86, -1.86], ["B", 1.86, 0.01, 1.87], ["B", -0.02, -1.87, 1.87], ["B", 1.86, -1.87, -0.01], ["B", 0.01, -1.87, -1.86], ["B", 1.86, -0.02, -1.86], ["B", -1.87, 1.86, -0.01], ["B", -1.87, -0.02, 1.87], ["B", 0.01, 1.86, 1.87]]}, "notes": {"on all the methods": ["These values are for this defect alone, spread at random, with no clusters or precipitates. The higher concentrations may be far more than the crystal can dissolve.", "A charged defect comes with free carriers or with other defects that balance its charge, and their own scattering is left out, as is any heat that carriers conduct. For a shallow dopant, the free carriers can scatter more than the dopant does.", "The charge's pull on the ions is included only within the supercell. In 16 tests in r²SCAN, carrying it on to 11 Å by Coulomb's law typically raised the added resistivity by about 10% (from −4 to +21%), so it's probably a little low here, unless other charges screen that pull. The rates at the lowest frequencies typically rose by half, and at most nearly threefold, while some others fell. In 56 more tests it moved the lowest resonance by over 10% in about a tenth, and at most by a factor of two.", "Spin–orbit coupling is left out.", "In r²SCAN, the added resistivity at 1e20 per cm³ changes by 1.6% without the finest mesh of wavevectors, by relaxation times, and by 0.54% if the second neighbours' own force constants come from the strain alone.", "In the small supercell, one k-point leaves a force of up to 0.19 eV/Å in r²SCAN on the structure that was relaxed with several. So the defect feels its periodic images strongly there, and the other methods' differences from r²SCAN are less sure.", "The pure crystal's own force constants and scattering rates were calculated once beforehand, in 86 core-hours, which the runs below leave out.", "VASP prints its BRMIX warning once in a charged cell's first, rough run, since that starts from neutral atoms' density. That one is harmless."]}, "run_times": ["r²SCAN relaxation in VASP (64 atoms): 189 s on 32 vCPUs (AMD EPYC).", "r²SCAN relaxation in VASP, 2 runs (64 to 216 atoms): 26 to 699 s each on 16 vCPUs (AMD EPYC, Intel Xeon).", "r²SCAN force constants in VASP, 2 runs (64 to 216 atoms): 318 to 2,685 s each on 16 vCPUs (AMD EPYC).", "the change in the force constants, and the supercell's stability, 4 runs: 1 to 2 s each on 4 vCPUs (AMD EPYC).", "the T-matrix, and the Boltzmann equation in phono3py, 3 runs: 340 to 416 s each on 16 vCPUs (AMD EPYC).", "the scattering's phase shifts, for any resonances, 3 runs: 65 to 120 s each on 16 vCPUs (AMD EPYC).", "HSE06 relaxation in VASP (64 atoms): 149 s on 16 vCPUs (AMD EPYC).", "HSE06 force constants in VASP (64 atoms): 550 s on 16 vCPUs (AMD EPYC).", "PBEsol relaxation in VASP (64 atoms): 31 s on 16 vCPUs (AMD EPYC).", "PBEsol force constants in VASP (64 atoms): 226 s on 16 vCPUs (AMD EPYC)."]}